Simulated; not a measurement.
{"material": "rutile TiO₂, as a (100) film strained 25% of the way to the lattice of IrO₂", "wanted": "its permittivity, soft modes and gap, as a capacitor's dielectric", "series": ["rutile TiO₂, as a (hkl) film strained 25% of the way to the lattice of IrO₂: the film's plane changes", "rutile TiO₂, as a (100) film strained 25% of the way to the lattice of an electrode: the electrode changes", "rutile TiO₂, as a (100) film strained towards the lattice of IrO₂: the share of the misfit changes"], "method": "Plane-wave PAW DFT in VASP 6.6.1 (a patched build, r10), at 0 K and without spin, in a neutral periodic cell, Ti₈O₁₆. It has a cutoff of 600 eV, mostly the GW potentials, a correction for Pulay stress, and 16 k-points, moved a quarter of a step off Γ. The learned potential PET-MAD searched for distortions from 33 shaken starts, and PBEsol relaxed its lowest minimum. As that was polar, PBEsol also relaxed three starts with rutile's vibration at (½, ½, ¼) in place of the polar shift, of which none ended clearly lower. Since a modulated form came close, r²SCAN+rVV10 and the LDA relaxed it too, and it ended no more than 0.2 meV per formula unit lower. Each functional relaxed the atoms and the lattice itself, and went on downhill wherever a vibration at Γ was unstable, alone or with a strain, whose stiffness was taken from the learned potential. So only distortions with this cell's period were tried. The film is a bulk cell with no surfaces, which can stretch and shear out of its plane. Its strain is counted from the stress-free cell's lattice in the same functional, made tetragonal at its own volume, and is positive in tension. The electrode gives only its lattice, which is relaxed in that functional without spin. The misfit is between the two crystals' lattices, each averaged to its ideal phase's symmetry. Force constants are by central differences: along all 69 directions in PBEsol, and along the soft and polar ones (12 in r²SCAN+rVV10 and 12 in the LDA) in the others, with PBEsol's between the rest. Optical permittivities and Born charges are by perturbation theory, which VASP doesn't have for meta-GGAs. So each permittivity that is labelled r²SCAN+rVV10 has that functional's structure and forces, but PBEsol's optical part and Born charges on that structure. For fields of 1 MV/cm, the atoms are relaxed at fixed strain under the field's forces on their zero-field Born charges, with the symmetry that the field leaves. Gaps are on a finer mesh through Γ. A hybrid's is for the r²SCAN+rVV10 structure, as PBEsol's gap there plus the hybrid's change from it on a coarse mesh. The dielectric-dependent hybrid is PBE0 with its share of exact exchange set to 1 over PBEsol's mean optical permittivity there. G₀W₀'s gap is likewise PBEsol's plus its change, from PBEsol's orbitals in the primitive cell, with full-frequency screening and the basis extrapolated from cutoffs of 250 and 400 eV.", "definitions": "Permittivities are relative and at fixed strain, for one domain with classical ions at 0 K, and have no part from moving walls, hopping defects or carriers. a, b and c are the conventional axes of the ideal rutile structure, as this cell deforms them. Where it shears them, values along a, b and c are along the three perpendicular directions that lie nearest to them. A mean is a third of the trace. A numerical range is for every force constant being 0.1 eV/Å² stiffer or softer, and a permittivity is given as over a value where a direction that carries a dipole is too flat to resolve. The permittivity between two fields is the change in electric displacement over the change in field, each applied to the relaxed cell. An axis's soft mode is the lowest transverse vibration that gives at least a tenth of the ions' permittivity along it, or else the one that gives most. Where several give about a tenth, a slight change in the forces can change which that is. Even with no strain, a film's plane can split equal vibrations, and so their share. A negative frequency is an imaginary one. A polar distortion is one that allows a polarisation which the ions on their ideal sites wouldn't, and may be only a dopant's off-centring. Shifts are from the nearest ideal sites, less the anions' mean shift. Their polarisation has no part from the electrons, and includes that of the atoms that move around a dopant or vacancy, which isn't ferroelectricity. Space groups hold within 0.012 Å, and coordinations are Hoppe's effective ones. A cell's framework is the bonds of the cations on Ti's sites, up to 1.3 times each one's mean length. The cell counts as its phase while it keeps most of the ideal framework's bonds, gains few others, and keeps roughly its shape, so it may be tilted, distorted, or rebuilt around a dopant.", "known_errors": ["Against measurements, where the first method is judged by marks that were set beforehand. In these checks alone, a cell with any polar distortion counts as having a 1/ε of 0, since none of the measured crystals is ferroelectric.", "1/ε of rutile, anatase, SnO₂ and GeO₂ at room temperature, in r²SCAN+rVV10, PBEsol and the LDA: 7 values are off by a mean 27%, 31% and 21%, or with signs −23%, −31% and −19% (mark 20%). That misses.", "1/ε of rutile, titanates and BaZrO₃ under 50 K, in r²SCAN+rVV10, PBEsol and the LDA: 6 values are off by a mean 32%, 49% and 31%, or with signs −27%, −49% and −2.7% (mark 20%). That misses.", "1/ε between undoped oxides or their axes, in r²SCAN+rVV10, PBEsol and the LDA: 20 changes are off by 23%, 24% and 26% of their mean size (mark 50%); the sign is right in 20, 20 and 20 of 20 (mark 80%). That passes. Scored again afterwards, with each polar cell's own permittivity: 20 changes are off by 24%, 26% and 26% of their mean size; the sign is right in 20, 19 and 20 of 20.", "Anatase's soft mode under strain, with no measurement on strained rutile, in r²SCAN+rVV10, PBEsol and the LDA: 3 changes are off by 113%, 121% and 62% of their mean size (mark 50%); the sign is right in 3, 3 and 3 of 3 (mark 100%). That misses.", "SrTiO₃'s permittivity between ±1 MV/cm at room temperature, from a fit that is probably extrapolated, and which of two directions in rutile a field lowers more, in r²SCAN+rVV10, PBEsol and the LDA: 1 value is off by 39%, 54% and 17%, or with signs 39%, 54% and 17% (mark 30%); the sign is right in 1, 1 and 1 of 1 (mark 100%). That misses.", "Undoped oxides' soft modes at room temperature, in r²SCAN+rVV10, PBEsol and the LDA: 11 values are off by a mean 17%, 27% and 15%, or with signs −14%, −27% and −9% (mark 15%). That misses.", "Lattice constants from rutile to RuO₂, IrO₂ and SnO₂, in r²SCAN+rVV10, PBEsol and the LDA: 6 changes are off by 10%, 17% and 16% of their mean size (mark 20%); the sign is right in 6, 6 and 6 of 6 (mark 100%). That passes.", "Undoped oxides' lattice constants at room temperature, in r²SCAN+rVV10, PBEsol and the LDA: 12 values are off by a mean 0.2%, 0.3% and 1.2%, or with signs −0.2%, −0.3% and −1.2% (mark 0.5%). That passes.", "Undoped oxides' optical permittivity, which for the first method is PBEsol's on its structure, in r²SCAN+rVV10, PBEsol and the LDA: 7 values are off by a mean 15%, 16% and 15%, or with signs 15%, 16% and 15% (mark 10%). That misses.", "Undoped oxides' gaps, mostly optical ones, in HSE06, the dielectric-dependent hybrid, r²SCAN+rVV10, PBEsol and the LDA: 18 values are off by a mean 8%, 6%, 29%, 42% and 40%, or with signs −2.6%, 3.0%, −29%, −42% and −40% (mark 10%); 11 changes are off by 38%, 20%, 38%, 48% and 43% of their mean size (mark 50%); the sign is right in 10, 11, 10, 9 and 10 of 11 (mark 80%). That passes.", "Undoped rutile TiO₂ is much too soft here. Its permittivity in r²SCAN+rVV10 is about 270 along a and 440 along c, against a measured 90 and 167 at room temperature, and 115 and 251 at 4 K (Samara and Peercy). So it probably turns polar too readily with strain or dopants. In PBEsol even the stress-free crystal distorts, by its vibration at (½, ½, ¼), which the real one doesn't.", "A ferroelectric cell's permittivity is that of one frozen domain. So a dopant or strain that makes it more polar can lower it here, and yet raise it at room temperature, by bringing the Curie point nearer. No such permittivity has a check against measurements.", "A finer k-mesh moved a soft mode's force constant by up to 0.1 eV/Å² in rutile, anatase and SrTiO₃, which is about 3% of a permittivity of 100, and 30% of one of 1,000. Equivalent axes can differ by as much. Four cases were repeated whole on finer meshes, which moved their gaps by under 1%.", "In the first 63 repeats in Quantum ESPRESSO, with other potentials, PBEsol's 1/ε differed by a median 3%. Soft crystals differed more: KTaO₃'s permittivity was about 330 here and 2,500 there, and BaO's 109 and 75.", "The learned potential slightly favours polar forms. Of the first 135 cells that were searched again from another seed, two ended lower, by 1 and 4 meV per formula unit. "], "doubts": ["Some of these results are doubtful; see the notes after them."], "optical_permittivity_along_a_b_c": {"PBEsol": [7.39, 7.37, 8.47], "LDA": [7.6, 7.61, 8.91]}, "its_share_of_the_ions'_permittivity": {"PBEsol": [0.98, 0.98, 1.0], "LDA": [0.98, 0.98, 1.0]}, "the_cell's_lowest_and_highest_optical_vibration_per_cm": {"PBEsol": [42, 800]}, "gap_eV": {"PBEsol": 1.93, "LDA": 1.8, "HSE06": 3.38, "dielectric-dependent hybrid": 2.95, "G₀W₀": 3.57}, "dielectric-dependent_hybrid's_share_of_exact_exchange": 0.125, "space_group": {"r²SCAN+rVV10": "P4_2/mnm", "PBEsol": "P4_2nm, with a polar distortion", "LDA": "P4_2/mnm"}, "a_b_c_A": {"PBEsol": [4.574, 4.563, 2.993], "LDA": [4.522, 4.524, 2.974]}, "angles_deg": {"PBEsol": [90.0, 90.0, 90.0], "LDA": [90.0, 90.0, 90.0]}, "volume_per_formula_unit_A3": {"PBEsol": 31.24, "LDA": 30.42}, "polarisation_of_the_ions'_shifts_by_formal_charges_uC_per_cm2": {"PBEsol": 18.6, "LDA": 0.0}, "as_a_film": {"electrode's_a_c_A": {"PBEsol": [4.472, 3.154], "LDA": [4.44, 3.14]}, "strain_of_a_c_that_sets_the_plane_percent": {"PBEsol": [-0.66, 1.83], "LDA": [-0.61, 1.89]}, "energy_over_the_stress-free_cell_meV_per_formula_unit": {"PBEsol": 11.2, "LDA": 13.2}}, "notes_on_the_results": {"doubts": ["The cell has a polar distortion in PBEsol but not in r²SCAN+rVV10 and the LDA, so their static permittivities lie on opposite sides of a polar instability.", "In PBEsol the cell is polar, so its permittivity may be a frozen ferroelectric's, and far from that at room temperature.", "In r²SCAN+rVV10 a vibration is so flat that the space group, and the directions of any tilts or polarisation, aren't settled."]}, "run_times": ["a search with the learned potential PET-MAD, 3 runs (12 to 24 atoms): 35 to 63 s each on 16 vCPUs (AMD EPYC, Intel Xeon).", "PBEsol relaxation in VASP, 11 runs (12 to 24 atoms): 159 to 1,206 s each on 16 vCPUs (AMD EPYC, Intel Xeon).", "PBEsol forces on displaced atoms in VASP, 10 runs (24 atoms): 512 to 931 s each on 16 vCPUs (AMD EPYC, Intel Xeon).", "r²SCAN+rVV10 relaxation in VASP, 5 runs (12 to 24 atoms): 990 to 1,492 s each on 16 vCPUs (AMD EPYC, Intel Xeon).", "PBEsol permittivity and Born charges by perturbation theory in VASP, 3 runs (24 atoms): 861 to 1,226 s each on 16 vCPUs (AMD EPYC, Intel Xeon).", "r²SCAN+rVV10 forces on displaced atoms in VASP, 5 runs (24 atoms): 730 to 882 s each on 16 vCPUs (AMD EPYC, Intel Xeon).", "r²SCAN+rVV10 relaxation under constant forces in VASP, 2 runs (24 atoms): 1,089 to 1,602 s each on 16 vCPUs (AMD EPYC).", "r²SCAN+rVV10 levels on a fine mesh in VASP (24 atoms): 495 s on 16 vCPUs (AMD EPYC).", "PBEsol relaxation under constant forces in VASP (24 atoms): 705 s on 16 vCPUs (AMD EPYC).", "PBEsol levels on a fine mesh in VASP, 3 runs (24 atoms): 170 to 295 s each on 16 vCPUs (AMD EPYC, Intel Xeon).", "LDA relaxation in VASP, 4 runs (12 to 24 atoms): 482 to 877 s each on 16 vCPUs (AMD EPYC).", "LDA forces on displaced atoms in VASP, 2 runs (24 atoms): 286 to 529 s each on 16 vCPUs (Intel Xeon).", "LDA permittivity and Born charges by perturbation theory in VASP (24 atoms): 785 s on 16 vCPUs (AMD EPYC).", "LDA relaxation under constant forces in VASP (24 atoms): 327 s on 16 vCPUs (AMD EPYC).", "LDA levels on a fine mesh in VASP (24 atoms): 259 s on 16 vCPUs (AMD EPYC).", "HSE06 single point in VASP, 2 runs (24 atoms): 667 to 757 s each on 32 vCPUs (AMD EPYC).", "dielectric-dependent hybrid single point in VASP (24 atoms): 394 s on 32 vCPUs (AMD EPYC).", "PBEsol levels corrected by G₀W₀ in VASP (6 atoms): 1,057 s on 32 vCPUs (Intel Xeon)."]}